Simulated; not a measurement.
{"formula": "CaSc2Zn9", "space_group": "R-3m", "property": "relaxed structure and formation energy", "method": {"name": "r²SCAN", "program": "dft", "known_error": "On alloys and other crystals with few anions or none in our tests, it missed measured formation enthalpies by 0.05 eV per atom and volumes by 1.5% on average. Its competing phases and elements may have used any of our builds. Put on one zero, their energies agreed within 0.13 meV per atom in nine of ten, but about one magnetic run in fifty ended in another state."}, "notes": ["A learned potential took the relaxation's first steps, and DFT finished it. No distortion of lower symmetry was looked for, except any that an order of spins or orbitals brings, so the crystal may be unstable against one.", "The hull is built from a list of measured and predicted phases of these elements, in the same method. Most of those were relaxed by a learned potential and then loosely by DFT, which in a few left the potential's cell as it was.", "In our tests the cohesive energies of 22 transition metals missed by 0.4 eV per atom on average, and a compound carries its elements' errors in proportion.", "The states at the Fermi level are averaged over about 0.1 eV.", "A label such as Zn1 counts that element's sites, in the structure's order.", "The formation energy is relative to fcc Ca, hcp Sc (ferromagnetic in r²SCAN, unlike the real metal; the moments lower that metal by about 40 meV per Sc atom) and hcp Zn.", "Our list of phases has no other structure of this formula, so none was compared."], "structure": {"cell": {"a": 5.276, "c": 24.994}, "sites": [["Ca", "3a", 0, 0, 0], ["Sc", "6c", 0, 0, 0.1455], ["Zn", "3b", 0, 0, 0.5], ["Zn", "6c", 0, 0, 0.3351], ["Zn", "18h", 0.1629, 0.8371, 0.2484]], "relaxed_in": "r²SCAN", "before_relaxation": {"source": "a calculated one from the Alexandria database", "space_group": "R-3m", "cell": {"a": 5.357, "c": 25.172}, "sites": [["Ca", "3a", 0, 0, 0], ["Sc", "6c", 0, 0, 0.1454], ["Zn", "3b", 0, 0, 0.5], ["Zn", "6c", 0, 0, 0.3354], ["Zn", "18h", 0.1623, 0.8377, 0.2477]]}}, "values": {"formation_energy_eV_per_atom": -0.337, "energy_above_hull_meV_per_atom": 0, "cohesive_energy_eV_per_atom": 2.29, "band_gap_eV": 0.0, "states_at_fermi_level_per_eV_per_atom": 0.51, "unenhanced_sommerfeld_coefficient_mJ_per_K2_per_mol_of_atoms": 1.21, "density_g_per_cm3": 5.94, "volume_Å3_per_atom": 16.74, "magnetic_order": "none", "dimensions_of_bonding": 3, "is_polar": false, "nearest_neighbours_Å": {"Zn–Zn": 2.57, "Sc–Zn": 2.97, "Ca–Zn": 3.05}, "neighbours": {"Ca": "18 Zn (6 at 3.05 and 12 at 3.39 Å) and 2 Sc at 3.64 Å", "Sc": "12 Zn (3 at 2.97, 6 at 3.04 and 3 at 3.09 Å), 3 Sc at 3.22 Å and 1 Ca at 3.64 Å", "Zn1": "6 Zn at 2.57 Å and 6 Sc at 3.09 Å [icosahedron]", "Zn2": "9 Zn (3 at 2.60, 3 at 2.63 and 3 at 3.05 Å) and 3 Ca at 3.05 Å", "Zn3": "7 Zn at 2.57 to 2.70 Å, 3 Sc (1 at 2.97 and 2 at 3.04 Å) and 2 Ca at 3.39 Å [icosahedron]"}, "lowest_mixture_of_other_formulas": [{"formula": "ScZn3", "space_group": "Pnma", "share_of_atoms": 0.667, "formation_energy_eV_per_atom": -0.359, "structure_is_by_analogy": true}, {"formula": "CaZn2", "space_group": "Imma", "share_of_atoms": 0.167, "formation_energy_eV_per_atom": -0.318, "structure_is_from": "the Materials Project"}, {"formula": "CaZn5", "space_group": "P6/mmm", "share_of_atoms": 0.167, "formation_energy_eV_per_atom": -0.263, "structure_is_from": "the Materials Project"}], "energy_above_that_mixture_meV_per_atom": -1}, "notes_on_the_results": {"notes": ["The relaxed crystal is itself among the listed phases, one from Alexandria.", "Weak moments appear on a coarse mesh of k-points, but not on the finest."]}, "run_times": {"relaxation_and_ground_state": ["The learned potential PET-MAD, first guess at the structure, which DFT may not use (12 atoms): 11 s on 4 vCPUs (Intel Xeon).", "r²SCAN single point, 8 runs (12 atoms): from 9 s (49 k-points, spin-polarised) to 65 s (196 k-points, spin-polarised, light settings) on 4 vCPUs (AMD EPYC), summing to 3.8 min.", "r²SCAN single point, 18 runs (spin-polarised): from 10 s (24 atoms, 98 k-points, light settings) to 42 s (24 atoms, 256 k-points) on 16 vCPUs (AMD EPYC), summing to 6.0 min.", "r²SCAN relaxation, 4 runs: from 14 s (12 atoms, 196 k-points, spin-polarised, 5 steps) to 19 s (24 atoms, 256 k-points, 4 steps) on 16 vCPUs (AMD EPYC), summing to 64 s.", "r²SCAN single point with band energies (12 atoms, 256 k-points, bands at 150 k-points): 9 s on 16 vCPUs (AMD EPYC).", "Together these used 2.2 vCPU-hours."]}}